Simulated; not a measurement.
{"formula": "SiO2", "space_group": "Cc", "property": "point defect", "of": {"defect": "Al on Si's site", "site": ["Si", "4a", 0, 0.1262, 0]}, "method": {"name": "r²SCAN supercell at one k-point, searched from several starting structures in PBEsol, relaxed in VASP, given its energies by single points in our DFT code, corrected for its size, and set against HSE06's band edges", "program": "VASP 6.6.1 for the supercells' structures, with our DFT code for their energies, our DFT code for the band edges and the permittivity, and pydefect 0.10.1 for the correction", "known_error": "Twenty-four acceptors' levels were 0.26 eV from measured ones on average, and mostly too deep, and localised holes were up to 0.8 eV too deep; formation energies were 0.5 eV off for Schottky and Frenkel pairs, nearly all in halides, and a like calculation of neutral oxygen vacancies was 0.8 eV off. All those tests but the oxygen vacancies' had VASP's energies for the supercells, and not our DFT code's. The cells weren't relaxed again in our DFT code, which would usually change the energies only slightly. A capture's relaxation and emission peak are more sensitive to that."}, "notes": ["Charges from +1 to −1 were calculated, in a supercell of 48 atoms whose images lie 9.6 Å apart. There, at one mean-value k-point, away from Γ, VASP relaxed eleven defect structures with PBEsol, and then, with r²SCAN, the best at each charge that the defect held. A relaxation stops, often at its first step in the second functional, once it is predicted to gain under 4 meV more in the first or 8 meV in the second, and that gain is counted. One that runs out of steps may have up to 50 meV left. The size correction (after Kumagai and Oba) uses a static permittivity of 3.7 to 3.9 by axis. Of two sites it is on the one that is lowest at a charge of −1, by 0.04 eV in PBEsol. Its other charges were started only there, and on another site its levels may differ.", "The remaining notes are on the crystal's structure and ground state.", "The gap in r²SCAN is typically 20 to 30% too narrow, by our tests."], "caution": "Some of these results are doubtful; see the notes after them.", "structure": {"cell": {"a": 5.053, "b": 8.613, "c": 8.282, "beta": 91.94}, "sites": [["Si", "4a", 0, 0.1262, 0], ["Si", "4a", 0.0026, 0.2096, 0.6257], ["O", "4a", 0.2995, 0.1562, 0.0661], ["O", "4a", 0.301, 0.2705, 0.6041], ["O", "4a", 0.4402, 0.4433, 0.0183], ["O", "4a", 0.4624, 0.328, 0.313]], "relaxed_in": "r²SCAN", "starting_structure": "a calculated one from the Materials Project"}, "values": {"host_band_gap_eV": 7.5, "stable_charges": [0, -1], "further_charges_may_be_stable": true, "transition_levels": [{"charges": "0/-1", "above_valence_band_eV": 2.77, "below_conduction_band_eV": 4.73, "kind": "hole localised at the defect"}], "formation_energy_with_fermi_level_at_valence_band_top_eV": {"0": 1.64, "-1": 4.41}, "formation_energy_with_fermi_level_in_mid_gap_eV": 0.66, "growth_for_these_energies": {"favours_the_defect": "most", "chemical_potentials_from_elements_at_0_K_eV": {"Al": -6.66, "Si": -6.84}, "in_equilibrium_with": ["O₂ gas at 1000 K and 1 bar", "solid Al₂SiO₅ from the Materials Project"]}, "unpaired_electrons": {"0": 1, "-1": 0}, "capture_of_a_carrier": {"charge_before": 0, "captures": "electron", "zero_phonon_line_eV": 4.73, "relaxation_energy_eV": 1.45, "mean_phonon_energy_meV": 89, "huang_rhys_factor": 16.4, "classical_barrier_to_nonradiative_capture_eV": 1.84, "emission_peak_if_radiative_eV": 3.27, "emission_width_at_300_K_eV": 0.87}}, "ground_state": {"method": "r²SCAN", "program": "our DFT code", "energy_above_hull_meV_per_atom": 8, "magnetic_order": "none"}, "notes_on_the_results": {"notes": ["Aligned by the mean electrostatic potential, HSE06's valence-band top lies 0.88 eV below r²SCAN's, and its conduction-band bottom 0.27 eV above r²SCAN's, whose gap is 6.35 eV with the supercell's settings. Unless it is said below, a deep level stays put while those edges move, so its depth changes by that edge's shift.", "The formation energies and levels are from single points in our DFT code with r²SCAN, at the same k-point, on the structures that VASP relaxed: the perfect cell's and the defect's at charges of +1, 0 and −1, and also as the trapped hole distorts it. The elements' energies are our DFT code's too, as the chemical potentials are. The structures, the spins, the orbitals that decide which states count and the relaxation that follows a capture are VASP's. So are r²SCAN's own gap and band edges above, and the energy by which the perfect crystal traps a carrier, which therefore compares only roughly with the energies here.", "At the level (0/−1) the hole is localised on a single O (one with 1 Al and 1 Si neighbours). Its energy is taken from the orbital that it empties, in the distorted cell with that orbital filled, since r²SCAN would spread it out, and moves with the valence-band top from r²SCAN to HSE06. It isn't known whether the defect can turn positive, since no starting structure put a second hole into the first one's distortion.", "At a charge of −1, it has 4 O at 1.73 Å, where Si had 4 O at 1.61 Å. At a charge of 0 the defect has the localised hole. 82% of its orbital is on one O, with 6% on another O nearby. The first O's bond to Si, of 1.58 Å, lengthens by 0.10 Å, and its bond to Al, of 1.73 Å, lengthens by 0.12 Å. The O moves 0.23 Å relative to those neighbours.", "At a charge of 0 the defect can capture an electron from the conduction-band bottom, which frees 4.73 eV. The atoms then move, by 2.5 amu^½ Å in mass-weighted distance, and give 1.45 eV to phonons, so the emission peaks at 3.27 eV. Of that relaxation, 0.44 eV is the correction for the cell's size, mostly for the ions' polarisation beyond it. The motion and its forces are only those within the cell. By the forces that set off that motion, the phonons' mean energy is 89 meV, and so the Huang–Rhys factor is 16. That makes the band 0.85 eV wide at half its height in the cold, and 0.87 eV at 300 K. The two states' parabolas cross 1.8 eV up, which is the classical barrier to capture without light. Any error in HSE06's gap passes into these energies. Stiff modes rule the phonons' mean energy, so the Huang–Rhys factor is a lower bound. In our tests in GaN, this method's emission peaks were 0.15 to 0.9 eV too low.", "At a charge of +1 at least one starting structure didn't settle, or rearranged the whole cell, and is left out.", "By this method a hole also traps itself in the perfect crystal, by 0.68 eV, so no more than the rest of its depth binds it to the defect.", "O₂ is taken as no richer than at 1000 K and 1 bar, and all else is at 0 K. With the Fermi level less than 3.09 eV below the conduction-band bottom its energy is below zero, so it would form until it had pushed the Fermi level back.", "Only the nearest neighbours are listed, so longer bonds may be left out. HSE06 often makes so wide a gap too narrow, by a few tenths of an eV or, in the widest, by over 2 eV, so levels may lie further from one edge or both than is given, and one just inside the true gap may be missed. The edges' error also passes into the formation energies of charged states, and of those with a shallow or localised carrier.", "The remaining notes are on the crystal's structure and ground state.", "The crystal lies 8 meV per atom above another structure of this formula, a measured one (COD 9005017) in space group P3_221."]}, "run_times": {"this_property": ["Our DFT code, r²SCAN single point (12 atoms, 48 k-points): 7 s on 4 vCPUs (AMD EPYC).", "Our DFT code, HSE06 single point with band energies (12 atoms, 30 k-points, bands at 1 k-point): 33 s on 16 vCPUs (AMD EPYC).", "Our DFT code, r²SCAN single point with band energies (12 atoms, 108 k-points, bands at 4 k-points): 13 s on 4 vCPUs (AMD EPYC).", "Our DFT code, r²SCAN DFPT Γ-point phonons, permittivity and Born charges with their ground state (12 atoms, 48 k-points, further k-points of its own for the field's response): 19 s on 16 vCPUs (AMD EPYC).", "pydefect, finite-size charge corrections, 20 runs: 2 to 3 s each on 4 vCPUs, summing to 44 s.", "Our DFT code, r²SCAN single point, 5 runs (48 atoms, 1 k-point): from 11 s to 25 s (spin-polarised, charged cell) on 4 vCPUs (Intel Xeon), summing to 82 s.", "Our DFT code, r²SCAN single point with band energies (12 atoms, 108 k-points, bands at 14 k-points): 14 s on 4 vCPUs (Intel Xeon).", "Its runs, timed or not, include those on the perfect crystal, and any on an element, but not those behind its hull of competing phases."]}}